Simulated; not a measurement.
{"formula": "BaLaCuS3", "space_group": "Pnma", "property": "band gap", "method": {"name": "HSE06, without phonons or spin–orbit coupling, but for the values that name the coupling", "program": "dft", "known_error": "In our tests on 80 compounds of Cu or Ag, HSE06 missed the measured gap by 0.35 eV on average, and was usually too narrow."}, "notes": ["The remaining notes are on the crystal's structure and ground state.", "A crystal with this formula and space group has been made, but this one began from another, predicted structure, and needn't have the same arrangement of atoms."], "caution": "The crystal's structure or ground state is in some doubt; see the notes after the results.", "structure": {"cell": {"a": 13.827, "b": 4.116, "c": 10.95}, "sites": [["Ba", "4c", 0.2212, 0.25, 0.0281], ["La", "4c", 0.0152, 0.25, 0.3287], ["Cu", "4c", 0.4888, 0.25, 0.5909], ["S", "4c", 0.108, 0.25, 0.5652], ["S", "4c", 0.362, 0.25, 0.7331], ["S", "4c", 0.4162, 0.25, 0.3963]], "relaxed_in": "r²SCAN+rVV10", "starting_structure": "a calculated one from the Open Quantum Materials Database"}, "values": {"band_gap_eV": 1.91, "gap_type": "direct", "valence_top_at": "Γ", "conduction_bottom_at": "Γ", "least_direct_gap_eV": 1.91, "band_gap_with_spin_orbit_eV": 1.89}, "ground_state": {"method": "r²SCAN+rVV10", "program": "dft", "energy_above_hull_meV_per_atom": 75, "band_gap_eV": 1.21, "magnetic_order": "none"}, "notes_on_the_results": {"notes": ["The gap with spin–orbit coupling is HSE06's, less the 0.02 eV that the coupling takes from the gap in r²SCAN on this structure.", "The remaining notes are on the crystal's structure and ground state.", "The crystal lies 75 meV per atom above another structure of this formula, one from the Materials Project in space group Pnma too but with its atoms arranged differently."]}, "run_times": {"this_property": ["HSE06 single point with band energies (24 atoms, 24 k-points, bands at 2 k-points): 79 s on 32 vCPUs (Intel Xeon).", "r²SCAN single point (24 atoms, 20 k-points): 20 s on 4 vCPUs (Intel Xeon).", "r²SCAN single point (24 atoms, 72 k-points): 23 s on 16 vCPUs (Intel Xeon).", "r²SCAN single point with band energies (24 atoms, 20 k-points, bands at 36 k-points): 29 s on 16 vCPUs (Intel Xeon).", "r²SCAN single point with band energies (24 atoms, 20 k-points, bands at 4 k-points): 32 s on 4 vCPUs (Intel Xeon).", "r²SCAN+SOC single point with band energies (24 atoms, 20 k-points, with a search for the band edges over many further k-points): 1.7 min on 16 vCPUs (Intel Xeon).", "Together these used 86 vCPU-minutes.", "Of these, the runs added for a study of the band edges with spin–orbit coupling (methods run: r²SCAN, r²SCAN+SOC) used 44 vCPU-minutes.", "A calculation may also rest on runs that weren't added for it."]}}